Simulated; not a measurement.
{"formula": "CuSbF5", "space_group": "C2/c", "property": "magnetic ground state among collinear orders", "method": {"name": "r²SCAN+rVV10", "program": "dft", "known_error": "On insulators without a U in our tests, it told rightly whether a magnet has a net moment or is an antiferromagnet in 124 of 135, missed measured ordered moments by 0.4 μB on average, and gave an order to 9 of 22 that really have none. Its competing phases and elements may have used any of our builds. Put on one zero, their energies agreed within 0.13 meV per atom in nine of ten, but about one magnetic run in fifty ended in another state."}, "notes": ["The moments are spins alone, and a site's is that within a sphere whose radius is about 0.4 of its atom's shortest bond.", "A label such as F3 counts that element's sites, in the structure's order.", "The values with spin–orbit coupling rest on a further run, with no atom moved and the spins started along c. All the others leave it out.", "Without a U, the gap in r²SCAN+rVV10 of a compound with moments on an open d shell can be several times too narrow."], "caution": "Some of these results are doubtful; see the notes after them.", "values": {"magnetic_order": "antiferromagnetic", "kind_of_order_is_decided_in_this_method": true, "net_moment_μB_per_formula_unit": 0.0, "site_moments_μB": {"Cu": [0.75, -0.75], "F3": [0.04, -0.04]}, "with_spin_orbit": {"sizes_of_spin_moments_μB": {"Cu": 0.74}}, "without_it_on_the_same_k_points": {"sizes_of_spin_moments_μB": {"Cu": 0.75}}, "list_of_orders": [{"order": "spins opposed in all of the Cu–Cu pairs at 3.73 Å and all at 5.28 Å", "energy_meV_per_magnetic_atom": -43}, {"order": "the ground state's order (spins opposed in all of the Cu–Cu pairs at 3.73 Å and none at 5.28 Å)", "energy_meV_per_magnetic_atom": -42}, {"order": "spins opposed in all of the Cu–Cu pairs at 3.73 Å and half at 5.28 Å", "energy_meV_per_magnetic_atom": -42}, {"order": "spins opposed in half of the Cu–Cu pairs at 3.73 Å and all at 5.28 Å", "energy_meV_per_magnetic_atom": -21}, {"order": "parallel spins", "energy_meV_per_magnetic_atom": 0}]}, "structure": {"cell": {"a": 7.799, "b": 7.094, "c": 7.483, "beta": 107.61}, "sites": [["Cu", "4a", 0, 0, 0], ["Sb", "4e", 0, 0.4872, 0.25], ["F", "4e", 0, 0.0489, 0.25], ["F", "8f", -0.0669, 0.3193, 0.9042], ["F", "8f", 0.2469, -0.0634, 0.5684]], "relaxed_in": "r²SCAN+rVV10", "starting_structure": "a calculated one from the Alexandria database"}, "ground_state": {"method": "r²SCAN+rVV10", "program": "dft", "energy_above_hull_meV_per_atom": 44}, "notes_on_the_results": {"notes": ["By their coarse meshes of k-points, the list's energies can be several meV off.", "The crystal's relaxation moved far from the starting structure.", "Spins are opposed in all of the Cu–Cu pairs at 3.74 Å and in none at 5.27 Å. The spins form alternating (001) layers, 3.6 Å apart. The pairs that F bridges at over 140° are Cu–F–Cu at 3.74 Å (159°), all opposed.", "This is the lowest state found from 16 collinear starts. The list's distances and energies, per Cu, are from rougher runs with fewer k-points, on the structure relaxed from parallel spins. With the two compared states relaxed and with the full k-points, this state lies 46 meV per Cu below parallel spins. The order that is lowest in the list has no final run to set against this one, so the pattern of the opposed spins is in doubt. The list leaves out further states, from −21 up."]}}